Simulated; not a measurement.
{"molecule": "ReF2", "what": "How rhenium difluoride ionises, takes up an electron and breaks into ions, in the gas", "formula": "F2Re", "about": "Each species is calculated as one molecule in vacuum, in its lowest form found. Molecules are chosen to fill series, and some have never been made.", "series": ["The ions of MF2, in the gas", "The ions of ReX2, in the gas", "The ions of ReOₙF2, in the gas", "The ions of ReFₙ, in the gas", "Ions by the loss of F from MF2, in the gas", "Ions by the loss of X from ReX2, in the gas", "Ions by the loss of F from ReOₙF2, in the gas", "Ions by the loss of F from ReFₙ, in the gas"], "method": {"program": "PySCF 2.15.1, with density fitting. Our own code converges most of its orbitals, by direct minimisation, moves the atoms, and does some of its sums in a faster order.", "structures": "Relaxed in ωB97X-D3(BJ) and def2-TZVP (def2-SVP on C and H past 12 atoms), with core potentials beyond Kr, and with diffuse s and p functions for an anion. Differences of its forces gave the harmonic vibrations. Hirshfeld's charges and spins rest on spherical, spin-restricted Hartree–Fock atoms in their ground configurations, with fractional fillings.", "search": "A neutral's shapes, conformers and spins were searched with the learned potential OrbMol-v2, and then with DFT. Each ion was relaxed in its likely spins, first in def2-SVP, from the neutral's structure, from forms that the potential proposed and, with up to 8 atoms, from stretched and bent ones. It's the lowest form that any start reached, even if its bonds changed. Other isomers weren't searched for, and may lie lower.", "energies": "Differences of single points on those structures, with all electrons and scalar relativity (X2C), in x2c-TZVPPall with diffuse s, p and d functions (on H, x2c-TZVPall with a diffuse s). Each electronic state is the lowest found in ωB97X-D3(BJ), and the other methods start from it. Open shells are unrestricted, and so is a singlet where that was found to lower it. The main method is ωB97M-V, whose VV10 term is added after convergence, and B2GP-PLYP is a double hybrid. Each species has the spin that is lowest in ωB97M-V, unless all three other functionals put another lower. PBE0, and r²SCAN more so, tend to spread a hole or an extra electron too widely, which makes such ions too stable. An anion counts only if it holds its electron, in ωB97M-V and at its own structure, since the energy of one that doesn't depends on the basis.", "CCSD(T)": "On BHandHLYP's determinant of the same state, in x2c-QZVPPall with diffuse s to f functions (on H, x2c-TZVPPall with diffuse s and p). The empty orbitals are cut to the natural ones with fillings over about 10⁻⁴, and MP2 adds the rest. The valence is correlated, with the outer core of groups 1 to 12 and the filled d shell of groups 13 and 14. It isn't extrapolated to a complete basis.", "shared_terms": "Every method's value includes the same spin–orbit shift, from two-component X2C with Boettger's screening, in a split-valence basis, with 30% exact and 70% non-collinear Slater exchange, whose spin part is scaled where a transition metal's spin would otherwise change. In tests that scaling itself lowered a state by up to 0.14 eV (2% of an ionisation energy), and which states had it isn't recorded. The shift can also miss much of a degenerate level's lowering, which matters most in small radicals of heavy metals. Adiabatic values and thresholds are for 0 K, with the same unscaled zero-point energies. Vertical ones have none. An affinity is positive where the anion lies below the neutral.", "neutrals_whose_search_was_refined_in_PBE0-D3(BJ)_in_dft": ["ReF2", "ReF"]}, "checks_against_measurements": ["On 24 measured vertical ionisation energies of transition metals' compounds (d⁰ and d¹⁰ halides and oxides, metallocenes and two carbonyls), ωB97M-V is off by a mean of 0.22 eV (2.3%), which passes the limit of 5% that was set beforehand, as do its trends. It had no case like this one, so this counts as unchecked.", "On 23 measured adiabatic ionisation energies of transition metals' compounds (small oxides, carbonyls, Cp compounds and three monofluorides), ωB97M-V is off by a mean of 0.22 eV (2.9%), which passes the limit of 5% that was set beforehand, as do its trends. It had no case like this one, so this counts as unchecked.", "On 36 measured adiabatic electron affinities of transition metals' compounds (mostly oxides and carbonyls, with only two halides), ωB97M-V is off by a mean of 0.20 eV (9.8%), which passes the limit of 12% that was set beforehand, as do its trends. It had no case like this one, so this counts as unchecked.", "On 14 measured vertical detachment energies (two thirds of them of metal halides' closed-shell anions), ωB97M-V is off by a mean of 0.13 eV (2.7%), but that is too few to judge. It gave no value for 1 more. Its mean signed error is -2.0%, and its largest is 0.22 eV. Its differences between related molecules are 17% off, and 5 of the 5 that are clearly not zero have the right sign. The other methods' mean errors are PBE0-D3(BJ) 11.1% on 14, r²SCAN-D4 15.0% on 14, B2GP-PLYP-D3(BJ) 5.4% on 14, CCSD(T) 1.2% on 14.", "On 16 measured thresholds of dissociative ionisation (of halomethanes, three hydrides and three carbonyls), ωB97M-V is off by a mean of 0.25 eV (2.1%), which passes the limit of 3% that was set beforehand, as do its trends. It had no case like this one, so this counts as unchecked.", "Vertical affinities and the other thresholds have no check of their own."], "check_of_the_search": "120 of these molecules, of up to 25 atoms, were drawn at random and calculated again from other starts, with twice the search. Of 63 main-group ones, 59 kept their ionisation energies and adiabatic affinity within 0.05 eV (about 0.5% of an ionisation energy), and in 1 a value changed by over 0.2 eV or only one search found the ion. Of 57 with a transition metal, 54 kept their ionisation energies and adiabatic affinity within 0.05 eV (about 0.5% of an ionisation energy), and in none a value changed by over 0.2 eV or only one search found the ion.", "check_in_a_second_code": "Psi4 1.11 repeated ωB97M-V's single points for 56 small molecules drawn at random, from its own first guess and with no search for the electronic state. Of 99 adiabatic ionisation energies and affinities, 88 agree within 0.02 eV (about 0.2% of an ionisation energy, or 1% of an affinity), and 9 differ by over 0.1 eV. In 8 of those Psi4's total energies are the higher, as they would be if it stopped in a higher state. The median difference is 0.3 meV. ", "doubts": ["Some of these results are doubtful; see the notes after them."], "ionisation": {"vertical_ionisation_energy": {"eV": {"ωB97M-V": 9.89, "PBE0-D3(BJ)": 9.93, "r²SCAN-D4": 9.73, "B2GP-PLYP-D3(BJ)": 9.87, "CCSD(T)": 9.91}, "agreement": "They agree on its sign, and span 0.20 eV (2% of ωB97M-V's).", "of_which_eV": {"spin–orbit": -0.08}}, "adiabatic_ionisation_energy": {"eV": {"ωB97M-V": 9.08, "PBE0-D3(BJ)": 9.12, "r²SCAN-D4": 8.97, "B2GP-PLYP-D3(BJ)": 9.13, "CCSD(T)": 9.26}, "agreement": "They agree on its sign, and span 0.29 eV (3% of ωB97M-V's).", "of_which_eV": {"zero-point": 0.01, "spin–orbit": -0.07}}, "the_ion's_relaxation_from_the_neutral's_structure_in_ωB97M-V_eV": -0.83, "the_orbital_that_is_emptied_in_ωB97M-V": {"percent_on": {"Re 5d": 69, "F 2p": 29}, "rms_radius_Å": 1.4, "without_that_electron_it_is_a": "quintet"}}, "attachment": {"vertical_electron_affinity": {"eV": {"ωB97M-V": 2.05, "PBE0-D3(BJ)": 1.7, "r²SCAN-D4": 1.61, "B2GP-PLYP-D3(BJ)": 1.93, "CCSD(T)": 1.89}, "agreement": "They agree on its sign, and span 0.44 eV (21% of ωB97M-V's).", "of_which_eV": {"spin–orbit": -0.02}}, "adiabatic_electron_affinity": {"eV": {"ωB97M-V": 2.09, "PBE0-D3(BJ)": 1.71, "r²SCAN-D4": 1.63, "B2GP-PLYP-D3(BJ)": 1.96, "CCSD(T)": 1.92}, "agreement": "They agree on its sign, and span 0.46 eV (22% of ωB97M-V's).", "of_which_eV": {"zero-point": 0.01, "spin–orbit": -0.02}}, "anion's_vertical_detachment_energy": {"eV": {"ωB97M-V": 2.17, "PBE0-D3(BJ)": 1.82, "r²SCAN-D4": 1.73, "B2GP-PLYP-D3(BJ)": 2.05, "CCSD(T)": 2.0}, "agreement": "They agree on its sign, and span 0.44 eV (20% of ωB97M-V's).", "of_which_eV": {"spin–orbit": 0.01}}, "the_ion's_relaxation_from_the_neutral's_structure_in_ωB97M-V_eV": -0.03, "the_extra_electron's_orbital_in_the_relaxed_anion_in_ωB97M-V": {"percent_on": {"Re 6s": 70, "Re 5d": 27}, "rms_radius_Å": 1.9, "without_that_electron_it_is_a": "sextet"}}, "breaking": {"a_threshold_is": "The least energy that an electron has to bring, for two parts at rest in their lowest forms. An ion can appear later than that, since no barrier or rate of breaking is calculated, and attachment happens only at the molecule's resonances, which aren't calculated either. A negative threshold means that the step gives out energy. To break a bond into neutrals or an ion pair, an electron usually has to excite the molecule first, which can take several eV more than the energy given. Only the breaks that are listed were calculated, and another, such as one within a ligand or the loss of H2 or HX, may need less.", "breaks": [{"parts": [{"species": "ReF", "name": "rhenium monofluoride", "spins": {"ReF": "quintet", "ReF⁺": "sextet", "ReF⁻": "sextet"}, "in_ωB97M-V_eV": {"adiabatic ionisation energy": 8.43, "adiabatic electron affinity": 1.16}}, {"species": "F", "name": "fluorine atom", "spins": {"F": "doublet", "F⁺": "triplet", "F⁻": "singlet"}, "in_ωB97M-V_eV": {"adiabatic ionisation energy": 17.43, "adiabatic electron affinity": 3.34}}], "thresholds": [{"bond dissociation energy at 0 K": "ReF2 → ReF + F", "eV": {"ωB97M-V": 5.12, "PBE0-D3(BJ)": 5.45, "r²SCAN-D4": 5.68, "B2GP-PLYP-D3(BJ)": 5.29, "CCSD(T)": 5.33}, "agreement": "They agree on its sign, and span 0.56 eV (11% of ωB97M-V's).", "of_which_eV": {"zero-point": -0.05, "spin–orbit": -0.26}}, {"dissociative ionisation": "e⁻ + ReF2 → ReF⁺ + F + 2 e⁻", "eV": {"ωB97M-V": 13.55, "PBE0-D3(BJ)": 13.51, "r²SCAN-D4": 13.64, "B2GP-PLYP-D3(BJ)": 13.57, "CCSD(T)": 13.57}, "agreement": "They agree on its sign, and span 0.13 eV (1% of ωB97M-V's).", "of_which_eV": {"zero-point": -0.05, "spin–orbit": 0.02}, "dissociation_energy_of_ReF2⁺_into_these_in_ωB97M-V_eV": 4.47}, {"dissociative ionisation": "e⁻ + ReF2 → ReF + F⁺ + 2 e⁻", "eV": {"ωB97M-V": 22.55, "PBE0-D3(BJ)": 22.88, "r²SCAN-D4": 23.2, "B2GP-PLYP-D3(BJ)": 22.66, "CCSD(T)": 22.66}, "agreement": "They agree on its sign, and span 0.65 eV (3% of ωB97M-V's).", "of_which_eV": {"zero-point": -0.05, "spin–orbit": -0.26}, "dissociation_energy_of_ReF2⁺_into_these_in_ωB97M-V_eV": 13.46}, {"dissociative attachment": "e⁻ + ReF2 → ReF⁻ + F", "eV": {"ωB97M-V": 3.96, "PBE0-D3(BJ)": 4.26, "r²SCAN-D4": 4.45, "B2GP-PLYP-D3(BJ)": 4.13, "CCSD(T)": 4.01}, "agreement": "They agree on its sign, and span 0.49 eV (12% of ωB97M-V's).", "of_which_eV": {"zero-point": -0.07, "spin–orbit": 0.04}, "dissociation_energy_of_ReF2⁻_into_these_in_ωB97M-V_eV": 6.06}, {"dissociative attachment": "e⁻ + ReF2 → ReF + F⁻", "eV": {"ωB97M-V": 1.78, "PBE0-D3(BJ)": 2.23, "r²SCAN-D4": 2.39, "B2GP-PLYP-D3(BJ)": 1.94, "CCSD(T)": 1.99}, "agreement": "They agree on its sign, and span 0.61 eV (34% of ωB97M-V's).", "of_which_eV": {"zero-point": -0.05, "spin–orbit": -0.26}, "dissociation_energy_of_ReF2⁻_into_these_in_ωB97M-V_eV": 3.88}, {"ion pair": "e⁻ + ReF2 → ReF⁺ + F⁻ + e⁻", "eV": {"ωB97M-V": 10.22, "PBE0-D3(BJ)": 10.29, "r²SCAN-D4": 10.35, "B2GP-PLYP-D3(BJ)": 10.22, "CCSD(T)": 10.23}, "agreement": "They agree on its sign, and span 0.13 eV (1% of ωB97M-V's).", "of_which_eV": {"zero-point": -0.05, "spin–orbit": 0.02}}]}], "notes": ["In ωB97M-V the lowest dissociative ionisation here is e⁻ + ReF2 → ReF⁺ + F + 2 e⁻, at 13.55 eV. It's the lowest in the other methods too.", "In ωB97M-V the lowest dissociative attachment here is e⁻ + ReF2 → ReF + F⁻, at 1.78 eV. It's the lowest in the other methods too."]}, "structures": [{"species": "ReF2", "spin": "sextet", "⟨S²⟩_in_ωB97M-V": 8.76, "spins_relaxed": ["doublet", "quartet", "sextet"], "electronic_energies_of_other_low_spins_over_this_one_eV": {"quartet": {"ωB97M-V": 0.24, "PBE0-D3(BJ)": 0.58, "r²SCAN-D4": 0.46, "B2GP-PLYP-D3(BJ)": 0.43}, "doublet": {"ωB97M-V": 0.49, "PBE0-D3(BJ)": 0.84, "r²SCAN-D4": 0.57, "B2GP-PLYP-D3(BJ)": 0.69, "note": "This is a mixture of spins (⟨S²⟩ is 1.31 in ωB97M-V), so the pure doublet's gap may differ much."}}, "in_ωB97X-D3(BJ)": {"parts": [{"part": "Re", "count": 1, "Hirshfeld_charge_e": 0.61, "Hirshfeld_spin": 4.65}, {"part": "F", "count": 2, "distances_Å": {"Re–F": 1.925}, "Hirshfeld_charge_e": -0.3, "Hirshfeld_spin": 0.17}], "angles_degrees": {"F–Re–F": [180]}, "zero_point_energy_eV": 0.093, "harmonic_wavenumbers_cm⁻¹": "121 121 620 635", "atoms_Å": "Re 0.000 0.000 0.000; F 1.801 -0.163 0.660; F -1.801 0.163 -0.660"}}, {"species": "ReF2⁺", "spin": "quintet", "⟨S²⟩_in_ωB97M-V": 6.01, "spins_relaxed": ["singlet", "triplet", "quintet", "septet"], "electronic_energies_of_other_low_spins_over_this_one_eV": {"triplet": {"ωB97M-V": 0.5, "PBE0-D3(BJ)": 0.72, "r²SCAN-D4": 0.65, "B2GP-PLYP-D3(BJ)": 0.52}}, "starts_relaxed": {"by the learned potential": 64, "by DFT": 19}, "in_ωB97X-D3(BJ)": {"parts": [{"part": "Re", "count": 1, "Hirshfeld_charge_e": 1.17, "Hirshfeld_spin": 3.69}, {"part": "F", "count": 2, "distances_Å": {"Re–F": 1.8}, "Hirshfeld_charge_e": -0.08, "Hirshfeld_spin": 0.15}], "angles_degrees": {"F–Re–F": [128]}, "zero_point_energy_eV": 0.107, "harmonic_wavenumbers_cm⁻¹": "153 781 787", "atoms_Å": "Re 0.000 0.000 0.000; F 1.646 -0.725 0.077; F -1.359 -0.477 -1.080"}}, {"species": "ReF2⁻", "spin": "quintet", "⟨S²⟩_in_ωB97M-V": 6.03, "spins_relaxed": ["singlet", "triplet", "quintet", "septet"], "starts_relaxed": {"by the learned potential": 52, "by DFT": 15}, "in_ωB97X-D3(BJ)": {"parts": [{"part": "Re", "count": 1, "Hirshfeld_charge_e": -0.23, "Hirshfeld_spin": 3.75}, {"part": "F", "count": 2, "distances_Å": {"Re–F": 1.97}, "Hirshfeld_charge_e": -0.39, "Hirshfeld_spin": 0.13}], "angles_degrees": {"F–Re–F": [180]}, "zero_point_energy_eV": 0.085, "harmonic_wavenumbers_cm⁻¹": "140 141 529 557", "atoms_Å": "Re 0.000 0.000 0.000; F -0.669 1.678 0.784; F 0.667 -1.678 -0.786"}}], "notes_on_the_results": {"doubts": ["The methods disagree on the spin of ReF: the septet is lower in r²SCAN-D4, by up to 0.07 eV. The relaxed ReF is taken as the quintet in every method."]}, "run_times": ["ωB97X-D3(BJ) relaxations of a neutral species, with its vibrations, and its single points in four functionals and with spin–orbit coupling, and its ions at that structure, its Hartree–Fock orbitals and its dipole in small fields, in PySCF, 3 runs (1 to 3 atoms): 14 to 705 s each on 4 vCPUs (AMD EPYC).", "CCSD(T) in a quadruple-zeta basis, in PySCF, 9 runs (2 to 3 atoms): 69 to 275 s each on 8 vCPUs (AMD EPYC, Intel Xeon).", "search over the ions' shapes, conformers and spins, with the learned potential OrbMol-v2 (3 atoms): 42 s on 4 vCPUs (AMD EPYC).", "ωB97X-D3(BJ) relaxations of a cation, with its vibrations, and its single points in four functionals and with spin–orbit coupling, in PySCF, 3 runs (1 to 3 atoms): 10 to 472 s each on 4 vCPUs (AMD EPYC).", "ωB97X-D3(BJ) relaxations of an anion, with its vibrations, and its single points in four functionals and with spin–orbit coupling, in PySCF, 3 runs (1 to 3 atoms): 13 to 313 s each on 4 vCPUs (AMD EPYC).", "CCSD(T) in a quadruple-zeta basis, in PySCF, 3 runs (1 atoms): 7 to 8 s each on 4 vCPUs (AMD EPYC)."]}